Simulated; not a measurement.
{"formula": "Li2PbTcCl8", "space_group": "P-1", "property": "electric field gradients and quadrupole couplings", "method": {"name": "r²SCAN+rVV10", "program": "dft", "known_error": "In our tests on 74 crystals, none a known magnet or with a U, 83 quadrupole couplings lay typically 10% from the measured ones, but small ones can be far off, and in four salts with nearly degenerate d orbitals Fe's Mössbauer splittings were mostly 1.6 to 3 times too large."}, "notes": ["The gradients are for atoms at rest. Vzz is the tensor's principal value of largest size. A coupling is the size of eQVzz/h, for the isotope's tabulated quadrupole moment Q (Stone, IAEA, INDC(NDS)-0833, 2021). A site's number counts its element's sites in the structure's order.", "Spin–orbit coupling is left out, which can move the gradients at and beside Pb. In our tests it moved some heavy elements' by next to nothing, and Bi's in Bi₂Se₃ by over half.", "We haven't compared a gradient at Pb with measurement, so the known error doesn't cover it.", "The gradients are those of the magnetic state, whose order, uneven filling of the orbitals or slight distortion can give a site a gradient or an asymmetry that the structure's symmetry forbids. Where it makes a site's atoms differ, the largest is given. An NQR line leaves out the hyperfine field of that order, which would split it.", "The remaining notes are on the crystal's structure and ground state.", "Without a U, the gap in r²SCAN+rVV10 of a compound with moments on an open d shell can be several times too narrow.", "r²SCAN+rVV10 can choose the wrong magnetic order, or give one to a crystal that really has none."], "structure": {"cell": {"a": 6.202, "b": 6.342, "c": 8.082, "alpha": 68.14, "beta": 89.5, "gamma": 80.07}, "sites": [["Li", "2i", 0.4699, 0.3246, 0.1939], ["Pb", "1a", 0, 0, 0], ["Tc", "1b", 0, 0, 0.5], ["Cl", "2i", 0.0818, 0.2702, 0.218], ["Cl", "2i", 0.1422, 0.2128, 0.6439], ["Cl", "2i", 0.3457, 0.7706, 0.5236], ["Cl", "2i", 0.4261, 0.7278, 0.0691]], "relaxed_in": "r²SCAN+rVV10", "starting_structure": "a calculated one from the Alexandria database"}, "values": {"sites": {"Li": {"Vzz_1e21_V_per_m2": 0.085, "asymmetry": 0.77, "isotope": "7Li", "quadrupole_coupling_size_MHz": 0.082, "highest_NQR_line_MHz": 0.045}, "Pb": {"Vzz_1e21_V_per_m2": 24.4, "asymmetry": 0.71}, "Tc": {"Vzz_1e21_V_per_m2": 6.88, "asymmetry": 0.53, "isotope": "99Tc", "quadrupole_coupling_size_MHz": 21.5, "highest_NQR_line_MHz": 3.5}, "Cl1": {"Vzz_1e21_V_per_m2": 12.7, "asymmetry": 0.5, "Vzz_axis": "towards a neighbouring Tc", "isotope": "35Cl", "quadrupole_coupling_size_MHz": 25.2, "highest_NQR_line_MHz": 13.1}, "Cl2": {"Vzz_1e21_V_per_m2": 13.0, "asymmetry": 0.79, "Vzz_axis": "towards a neighbouring Tc", "isotope": "35Cl", "quadrupole_coupling_size_MHz": 25.7, "highest_NQR_line_MHz": 14.1}, "Cl3": {"Vzz_1e21_V_per_m2": 14.5, "asymmetry": 0.26, "Vzz_axis": "towards a neighbouring Tc", "isotope": "35Cl", "quadrupole_coupling_size_MHz": 28.6, "highest_NQR_line_MHz": 14.5}, "Cl4": {"Vzz_1e21_V_per_m2": 5.1, "asymmetry": 0.31, "Vzz_axis": "at 60° to its shortest bond (to Li)", "isotope": "35Cl", "quadrupole_coupling_size_MHz": 10.1, "highest_NQR_line_MHz": 5.12}}}, "ground_state": {"method": "r²SCAN+rVV10", "program": "dft", "energy_above_hull_meV_per_atom": 65, "magnetic_order": "antiferromagnetic"}, "notes_on_the_results": {"notes": ["By Löwdin's projections, Cl1's p orbital along the axis of Vzz holds 1.67 electrons, and the two across it 1.88 each on average; Cl2's p orbital along the axis of Vzz holds 1.64 electrons, and the two across it 1.86 each on average; Cl3's p orbital along the axis of Vzz holds 1.64 electrons, and the two across it 1.90 each on average. These counts move charge from anions to cations, so they compare only between sites with like neighbours, and to about 0.03 electron. In our tests such counts followed large changes of a gradient, but not always those of about 10%."]}, "run_times": {"this_property": ["r²SCAN+rVV10 single point with electric field gradients (24 atoms, 72 k-points, spin-polarised): 43 s on 16 vCPUs (Intel Xeon).", "r²SCAN+rVV10 single point (24 atoms, 72 k-points, spin-polarised): 69 s on 16 vCPUs (Intel Xeon).", "Together these used 30 vCPU-minutes."]}}